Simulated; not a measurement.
{"formula": "PbMg3(CO3)4", "space_group": "R32", "property": "Bader charges", "method": {"name": "r²SCAN, with Bader's analysis of the density", "program": "our DFT code", "known_error": "In our tests on over 100 crystals, our DFT code's and VASP's mean charges of an element differed by 0.01 e in the median, and by about 0.3 e at most, in perchlorates, where our DFT code's match a calculation with all the electrons."}, "notes": ["A Bader charge is not an oxidation state: in a salt it's usually smaller, and in an alloy it also counts how the atoms share the space.", "Our own script averages the atoms' charges, and gives any maximum of the density on a bond between two like atoms of a non-metal or metalloid to those atoms.", "The values leave out spin–orbit coupling.", "The remaining notes are on the crystal's structure and ground state.", "The gap in r²SCAN is typically 20 to 30% too narrow, by our tests.", "With spin–orbit coupling a gap in r²SCAN is usually too narrow, so it needn't be nearer the real one than the gap without."], "structure": {"cell": {"a": 9.604, "c": 7.93}, "sites": [["Pb", "3a", 0, 0, 0], ["Mg", "9d", 0.5473, 0, 0], ["C", "3b", 0, 0, 0.5], ["C", "9e", 0.4522, 0, 0.5], ["O", "9e", 0.5872, 0, 0.5], ["O", "9e", 0.8657, 0, 0.5], ["O", "18f", 0.0119, 0.2138, 0.1926]], "relaxed_in": "r²SCAN", "starting_structure": "a calculated one from the Alexandria database"}, "values": {"mean_charges_e": {"Pb": 1.53, "Mg": 1.79, "C": 2.39, "O": -1.37}, "mean_basin_volumes_Å3": {"Pb": 19.4, "Mg": 4.8, "C": 2.9, "O": 13.8}}, "ground_state": {"method": "r²SCAN", "program": "our DFT code", "energy_above_hull_meV_per_atom": 13, "magnetic_order": "none"}, "run_times": {"this_property": ["Our DFT code, r²SCAN single point with Bader charges (20 atoms, 176 k-points): 21 s on 4 vCPUs (AMD EPYC)."]}}